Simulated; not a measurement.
{"formula": "Sr2PtAuAl4", "space_group": "Amm2", "property": "relaxed structure and formation energy", "method": {"name": "r²SCAN", "program": "dft", "known_error": "On alloys and other crystals with few anions or none in our tests, it missed measured formation enthalpies by 0.05 eV per atom and volumes by 1.5% on average. Its competing phases and elements may have used any of our builds. Put on one zero, their energies agreed within 0.13 meV per atom in nine of ten, but about one magnetic run in fifty ended in another state."}, "notes": ["A learned potential took the relaxation's first steps, and DFT finished it. No distortion of lower symmetry was looked for, except any that an order of spins or orbitals brings, so the crystal may be unstable against one.", "The values with spin–orbit coupling rest on a further run, with no atom moved. All the others leave it out.", "The hull is built from a list of measured and predicted phases of these elements, in the same method. Most of those were relaxed by a learned potential and then loosely by DFT, which in a few left the potential's cell as it was.", "In our tests the cohesive energies of 22 transition metals missed by 0.4 eV per atom on average, and a compound carries its elements' errors in proportion.", "The states at the Fermi level are averaged over about 0.1 eV.", "A label such as Sr1 counts that element's sites, in the structure's order.", "The formation energy is relative to fcc Sr (ferromagnetic in r²SCAN, unlike the real metal; the moments lower that metal by about 8 meV per Sr atom), fcc Pt, fcc Au and fcc Al.", "Our list of phases has no other structure of this formula, so none was compared."], "structure": {"cell": {"a": 7.359, "b": 4.255, "c": 11.594}, "sites": [["Sr", "2a", 0, 0, 0], ["Sr", "2b", 0.5, 0, 0.1], ["Pt", "2a", 0, 0, 0.2695], ["Au", "2b", 0.5, 0, 0.8268], ["Al", "4c", 0.1838, 0, 0.7259], ["Al", "4c", 0.3042, 0, 0.373]], "relaxed_in": "r²SCAN", "before_relaxation": {"source": "a calculated one from the Open Quantum Materials Database", "space_group": "Amm2", "cell": {"a": 7.395, "b": 4.283, "c": 11.473}, "sites": [["Sr", "2a", 0, 0, 0], ["Sr", "2b", 0.5, 0, 0.1039], ["Pt", "2a", 0, 0, 0.2715], ["Au", "2b", 0.5, 0, 0.8289], ["Al", "4c", 0.1849, 0, 0.7234], ["Al", "4c", 0.3027, 0, 0.3798]]}}, "values": {"formation_energy_eV_per_atom": -0.733, "energy_above_hull_meV_per_atom": 19, "cohesive_energy_eV_per_atom": 4.12, "band_gap_eV": 0.0, "states_at_fermi_level_per_eV_per_atom": 0.43, "unenhanced_sommerfeld_coefficient_mJ_per_K2_per_mol_of_atoms": 1.01, "density_g_per_cm3": 6.18, "volume_Å3_per_atom": 22.69, "magnetic_order": "none", "formation_energy_with_spin_orbit_eV_per_atom": -0.743, "band_gap_with_spin_orbit_eV": 0.0, "states_at_fermi_level_with_spin_orbit_per_eV_per_atom": 0.42, "dimensions_of_bonding": 3, "is_polar": true, "nearest_neighbours_Å": {"Pt–Al": 2.54, "Au–Al": 2.6, "Sr–Pt": 3.12, "Sr–Au": 3.17}, "neighbours": {"Sr1": "3 Pt (1 at 3.12 and 2 at 3.42 Å), 10 Al (4 at 3.42, 2 at 3.45 and 4 at 3.64 Å) and 2 Sr at 3.86 Å", "Sr2": "3 Au (1 at 3.17 and 2 at 3.38 Å), 10 Al (4 at 3.47, 2 at 3.48 and 4 at 3.68 Å) and 2 Sr at 3.86 Å", "Pt": "6 Al (2 at 2.54 and 4 at 2.57 Å) and 3 Sr (1 at 3.12 and 2 at 3.42 Å)", "Au": "6 Al (2 at 2.60 and 4 at 2.62 Å) and 3 Sr (1 at 3.17 and 2 at 3.38 Å)", "Al1": "2 Pt at 2.57 Å, 1 Au at 2.60 Å, 3 Al (1 at 2.70 and 2 at 2.87 Å) and 5 Sr (1 at 3.45, 2 at 3.47 and 2 at 3.64 Å)", "Al2": "1 Pt at 2.54 Å, 2 Au at 2.62 Å, 3 Al (2 at 2.87 and 1 at 2.88 Å) and 5 Sr (2 at 3.42, 1 at 3.48 and 2 at 3.68 Å)"}, "lowest_mixture_of_other_formulas": [{"formula": "Sr2Pt3Al8", "space_group": "P4_2/nmc", "share_of_atoms": 0.542, "formation_energy_eV_per_atom": -0.875, "structure_is_from": "OQMD"}, {"formula": "SrAuAl", "space_group": "P2_13", "share_of_atoms": 0.344, "formation_energy_eV_per_atom": -0.682, "structure_is_from": "Alexandria"}, {"formula": "Sr7Al10", "space_group": "R-3m", "share_of_atoms": 0.088, "formation_energy_eV_per_atom": -0.29, "structure_is_by_analogy": true}, {"formula": "Sr3Au2", "space_group": "R-3", "share_of_atoms": 0.026, "formation_energy_eV_per_atom": -0.693, "structure_is_from": "the Materials Project"}], "energy_above_that_mixture_meV_per_atom": 19}, "notes_on_the_results": {"notes": ["No moments survive from a start with parallel spins."]}, "run_times": {"relaxation_and_ground_state": ["The learned potential PET-MAD, first guess at the structure, which DFT may not use (8 atoms): 12 s on 4 vCPUs (AMD EPYC).", "r²SCAN single point, 4 runs (8 atoms): from 14 s (192 k-points, light settings) to 28 s (540 k-points) on 4 vCPUs (AMD EPYC), summing to 78 s.", "r²SCAN relaxation, 2 runs (8 atoms): 10 s (240 k-points, 5 steps) and 14 s (540 k-points, 4 steps) on 16 vCPUs (AMD EPYC).", "r²SCAN single point with band energies (8 atoms, 240 k-points, bands at 204 k-points): 14 s on 16 vCPUs (AMD EPYC).", "r²SCAN single point with density of states (8 atoms, 108 k-points, 864-point k-mesh for the density of states): 20 s on 4 vCPUs (AMD EPYC).", "r²SCAN+SOC single point with density of states (8 atoms, 108 k-points, 864-point k-mesh for the density of states): 23 s on 16 vCPUs (AMD EPYC).", "Together these used 24 vCPU-minutes."]}}